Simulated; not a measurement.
{"formula": "GeSi3", "space_group": "P-4m2", "property": "spin–orbit splittings at the band edges", "method": {"name": "r²SCAN with spin–orbit coupling", "program": "dft", "known_error": "In our tests on 11 semiconductors with no atom heavier than tellurium, r²SCAN's split-off energies were typically 5% under the measured ones (in Carrier and Wei, arXiv:cond-mat/0403409), while its gaps are usually too narrow, and its spin splittings have had only one test against measurement (Sakano et al., arXiv:1205.3005)."}, "notes": ["The bands, and so the gap, were made self-consistent with spin–orbit coupling, with no atom moved."], "values": {"r²SCAN_gap_without_the_coupling_eV": 0.55, "r²SCAN_gap_with_the_coupling_eV": 0.52, "valence_top_at": "Γ", "conduction_bottom_at": "M", "valence_split_off_energy_eV": 0.11, "valence_spin_splitting_meV": 0, "valence_spin_splitting_coefficient_α_eV_Å": "under 0.05", "conduction_spin_splitting_meV": 0, "conduction_spin_splitting_coefficient_α_eV_Å": "under 0.05"}, "structure": {"cell": {"a": 3.885, "c": 5.493}, "sites": [["Ge", "1a", 0, 0, 0], ["Si", "1c", 0.5, 0.5, 0.5], ["Si", "2g", 0, 0.5, 0.2549]], "relaxed_in": "r²SCAN", "starting_structure": "an ordered model of a disordered alloy, made by putting other elements into a structure from the Materials Project or the Crystallography Open Database and relaxing it with the learned potential PET-OMat"}, "ground_state": {"method": "r²SCAN", "program": "dft", "energy_above_hull_meV_per_atom": 8, "magnetic_order": "none"}, "notes_on_the_results": {"notes": ["Without the coupling, the valence edge at Γ has three levels within 45 meV. With it, the second pair of levels there lies 25 meV lower than the first, and the third 134 meV lower. That fits one threefold level which the crystal field has split, with a split-off energy of 115 meV, though the levels' orbitals weren't examined.", "Without the coupling, the conduction edge isn't a threefold level that lies clear of the other bands, so it gets no split-off energy.", "Spins at the valence edge: the band's two branches lie within 1 meV of each other. Near Γ they have no splitting that is linear in k, or one with a coefficient under 0.05 eV Å.", "Spins at the conduction edge: the band's two branches lie within 1 meV of each other. Near M they have no splitting that is linear in k, or one with a coefficient under 0.05 eV Å.", "The remaining notes are on the crystal's structure and ground state.", "At its size, the gap in r²SCAN is typically 20 to 40% too narrow, by our tests, and can be under half the real one."]}, "run_times": {"this_property": ["r²SCAN+SOC single point with band energies (4 atoms, 245 k-points, with a search for the band edges over many further k-points): 7 s on 16 vCPUs (AMD EPYC)."]}}